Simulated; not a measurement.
{"formula": "La2InGaTe5", "space_group": "Cmc2_1", "property": "electric field gradients and quadrupole couplings", "method": {"name": "r²SCAN+rVV10", "program": "dft", "known_error": "In our tests on 74 crystals, 83 quadrupole couplings of various elements lay typically 10% from the measured ones, and within 25% four times in five, though small ones can be far off."}, "notes": ["The gradients are for atoms at rest. Vzz is the tensor's principal value of largest size. A coupling is the size of eQVzz/h, for the isotope's tabulated quadrupole moment Q (Stone, IAEA, INDC(NDS)-0833, 2021). A site's number counts its element's sites in the structure's order.", "Spin–orbit coupling is left out, which can move the gradients at and beside In and Te. In our tests it moved some heavy elements' by next to nothing, and Bi's in Bi₂Se₃ by over half."], "caution": "Some of these results are doubtful; see the notes after them.", "structure": {"cell": {"a": 4.437, "b": 19.673, "c": 13.108}, "sites": [["La", "4a", 0, 0.1124, 0], ["La", "4a", 0, 0.1292, 0.3715], ["In", "4a", 0, 0.2078, 0.6662], ["Ga", "4a", 0, 0.4348, 0.2299], ["Te", "4a", 0, 0.0444, 0.6184], ["Te", "4a", 0, 0.2863, 0.9984], ["Te", "4a", 0, 0.3201, 0.3382], ["Te", "4a", 0, 0.3648, 0.6809], ["Te", "4a", 0, 0.4958, 0.9033]], "relaxed_in": "r²SCAN+rVV10", "starting_structure": "a calculated one from the Alexandria database"}, "values": {"sites": {"La1": {"Vzz_1e21_V_per_m2": 4.43, "asymmetry": 0.36, "isotope": "139La", "quadrupole_coupling_size_MHz": 22.1, "highest_NQR_line_MHz": 4.67}, "La2": {"Vzz_1e21_V_per_m2": -6.66, "asymmetry": 0.95, "isotope": "139La", "quadrupole_coupling_size_MHz": 33.2, "highest_NQR_line_MHz": 6.42}, "In": {"Vzz_1e21_V_per_m2": -0.67, "asymmetry": 0.14, "isotope": "115In", "quadrupole_coupling_size_MHz": 12.6, "highest_NQR_line_MHz": 2.09}, "Ga": {"Vzz_1e21_V_per_m2": -1.39, "asymmetry": 0.74, "Vzz_axis": "at 49° to its shortest bond (to Te)", "isotope": "69Ga", "quadrupole_coupling_size_MHz": 5.74, "highest_NQR_line_MHz": 3.12}, "Te1": {"Vzz_1e21_V_per_m2": -31.2, "asymmetry": 0.89}, "Te2": {"Vzz_1e21_V_per_m2": -8.21, "asymmetry": 0.28}, "Te3": {"Vzz_1e21_V_per_m2": 27.6, "asymmetry": 0.12}, "Te4": {"Vzz_1e21_V_per_m2": 1.71, "asymmetry": 0.9}, "Te5": {"Vzz_1e21_V_per_m2": 19.1, "asymmetry": 0.08}}}, "ground_state": {"method": "r²SCAN+rVV10", "program": "dft", "energy_above_hull_meV_per_atom": 90, "magnetic_order": "none"}, "notes_on_the_results": {"notes": ["By Löwdin's projections, Ga's p orbital along the axis of Vzz holds 0.64 electrons, and the two across it 0.62 each on average. These counts move charge from anions to cations, so they compare only between sites with like neighbours, and to about 0.03 electron. In our tests an imbalance of under 0.2 electron followed the gradient poorly.", "At La1, La2, In, Te1, Te2, Te3, Te4 and Te5, a coarser mesh of k-points may change the gradient by up to a quarter, or by 0.04 × 10²¹ V/m² where it is small.", "Where the asymmetry is near 1, Vzz's sign and axis say little."]}, "run_times": {"this_property": ["r²SCAN+rVV10 single point with electric field gradients, 2 runs (18 atoms): 50 s (180 k-points) and 64 s (432 k-points) on 16 vCPUs (AMD EPYC).", "r²SCAN+rVV10 single point (18 atoms, 180 k-points): 40 s on 16 vCPUs (AMD EPYC).", "Together these used 41 vCPU-minutes."]}}